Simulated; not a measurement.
{"material": "amorphous Fe₇₂B₂₀W₈", "nominal_atomic_percent": {"B": 20.0, "Fe": 72.0, "W": 8.0}, "how_its_cells_were_made": "The learned potential PET-OMat-S 1.0 cooled 4 melts of about 100 atoms (starting temperature 3500 to 4000 K) at 96 to 110 K/ps, with its pressure corrected to DFT's, to 45% of their starting temperature, and then to 300 K in a few ps. VASP, in r²SCAN at one k-point, with collinear spin from a ferromagnetic start, then relaxed each glass's atoms and volume at 0 K. So fast a quench leaves more disorder than a real glass has, and the composition may really crystallise or unmix.", "cell": "Number 3 of 4. One cell's values scatter about the glass's.", "atoms_in_the_cell": {"B": 20, "Fe": 72, "W": 8}, "structure": {"method": "A learned potential's quench, relaxed in r²SCAN by VASP.", "cubic_cell_side_angstrom": 10.308, "positions_angstrom": {"B": [[10.03, 3.37, 2.78], [1.01, 7.0, 5.34], [4.92, 7.96, 4.59], [8.79, 8.3, 2.84], [10.14, 5.05, 2.37], [5.76, 4.93, 5.95], [5.74, 8.46, 10.2], [8.79, 5.58, 6.18], [9.45, 5.79, 0.94], [2.59, 2.47, 6.74], [9.74, 0.34, 5.97], [3.74, 4.02, 3.92], [9.35, 4.33, 7.34], [4.22, 4.35, 0.77], [3.38, 7.24, 0.83], [6.05, 2.07, 9.06], [1.24, 6.04, 8.82], [6.54, 8.59, 7.34], [2.36, 9.19, 6.15], [7.6, 8.36, 5.77]], "Fe": [[6.28, 1.96, 2.59], [6.03, 7.01, 6.13], [8.44, 6.25, 2.64], [0.86, 3.45, 6.23], [2.19, 0.43, 2.57], [5.27, 6.35, 0.75], [3.53, 9.79, 4.48], [8.0, 10.09, 6.93], [6.02, 3.58, 4.47], [2.3, 7.14, 7.22], [8.06, 3.44, 8.7], [8.9, 1.59, 2.29], [0.97, 2.11, 1.62], [3.8, 0.79, 6.59], [2.98, 1.24, 0.12], [3.33, 5.64, 9.64], [1.98, 7.79, 9.79], [0.3, 5.91, 6.94], [9.26, 7.25, 4.9], [3.78, 9.37, 0.3], [8.68, 10.28, 0.56], [4.47, 0.44, 2.28], [4.21, 8.45, 6.6], [9.66, 3.82, 0.77], [2.26, 3.62, 0.17], [4.95, 2.37, 0.48], [4.72, 5.85, 4.38], [7.2, 9.99, 2.73], [3.32, 5.63, 2.3], [3.52, 2.82, 2.23], [6.96, 7.8, 3.83], [6.27, 2.13, 6.87], [7.21, 7.92, 1.27], [2.53, 9.66, 8.29], [10.04, 10.27, 8.26], [7.76, 0.99, 8.86], [4.15, 3.56, 6.01], [9.96, 4.9, 4.48], [2.84, 7.53, 4.47], [8.06, 3.81, 3.04], [6.5, 6.8, 8.99], [4.82, 1.59, 4.43], [4.44, 5.7, 7.36], [6.22, 0.07, 0.57], [1.59, 1.88, 8.46], [9.43, 2.06, 7.18], [2.43, 4.43, 7.77], [0.75, 6.77, 3.25], [1.21, 5.85, 0.74], [5.75, 4.37, 2.18], [4.07, 2.49, 8.36], [5.63, 4.29, 9.41], [1.08, 9.5, 4.45], [0.27, 8.67, 6.51], [9.09, 5.8, 9.15], [1.4, 0.74, 6.34], [10.16, 9.88, 2.52], [8.24, 3.6, 5.8], [9.85, 1.87, 9.82], [7.45, 5.24, 0.57], [4.27, 7.69, 8.9], [7.81, 8.79, 9.24], [7.14, 5.14, 7.42], [2.29, 5.26, 5.18], [0.37, 4.0, 8.86], [2.54, 2.15, 4.54], [10.31, 7.91, 8.69], [8.76, 9.55, 4.55], [7.35, 5.55, 4.71], [8.39, 7.33, 7.28], [1.62, 4.07, 3.12], [2.08, 8.32, 2.05]], "W": [[7.41, 2.65, 0.57], [4.79, 8.26, 2.41], [5.36, 10.19, 8.42], [10.27, 1.89, 4.37], [7.68, 1.49, 4.73], [5.97, 9.82, 5.39], [9.84, 7.9, 0.85], [1.04, 10.05, 0.21]]}}, "density": {"method": "The volume that VASP's r²SCAN gave after the learned potential's quench.", "known_error": "Against 31 measured amorphous metals it was 3% high on average, and its root-mean-square error in a change was 9%.", "g_per_cm3": 8.65}}